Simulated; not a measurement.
{"series": "cyclo[C(CHCH2)CHCHCHCHCH]*, on the clean faces of conductors", "what_changes": "the face", "about": "These values are gathered from the members' own records, and the series may have further members that aren't given here. A pair of members is compared in the methods that have both. The methods disagree on it if two put it in opposite orders, each by more than any stated margin, and it's otherwise too close to tell if one is within that margin. Signs are counted likewise. A percentage is null where the mean size is within the margin. Agreement between methods doesn't show that they're right.", "quantities": [{"quantity": "the energy of cyclo[C(CHCH2)CHCHCHCHCH](g) → cyclo[C(CHCH2)CHCHCHCHCH]*, in eV", "methods_and_checks": ["Plane-wave PAW DFT. rev-vdW-DF2 made the structures and vibrations, from starts that learned potentials proposed, and r²SCAN+rVV10, optB88-vdW and RPBE are single points on those structures. optB88-vdW is close kin to rev-vdW-DF2, so their agreement shows little, and RPBE has no dispersion, so it binds large fragments too weakly. A star marks what is adsorbed. Each fragment is alone in its cell on a clean face, where a film that grows is crowded and rough. Energies are electronic, with no zero-point energy unless they say so. Against 9 binding energies of H, O and small molecules on Ru, Rh and Ir, derived from measurements, the mean absolute error was 0.33 eV (29% of the mean size) in rev-vdW-DF2, 0.49 (43%) in r²SCAN+rVV10, 0.33 (29%) in optB88-vdW and 0.29 (25%) in RPBE. In rev-vdW-DF2, all of them were too strong. RPBE's error is mostly that of NH₃ and two alkanes, which it binds too weakly or not at all. In rev-vdW-DF2, 7 differences between them of over 0.2 eV (0.61 on average) were 25% off, and 100% had the right sign. So rev-vdW-DF2 missed our pass mark (0.2 eV and 25%, with differences under 50% off and 85% right in sign). Trends between faces are barely tested. No measured case had a halogen, a precursor or a large ligand, or was on Mo or a compound."], "members": [{"member": "Mo(110)", "rev-vdW-DF2": -4.04, "r²SCAN+rVV10": -4.48, "optB88-vdW": -3.74, "RPBE": -1.88}, {"member": "Mo(111)", "rev-vdW-DF2": -3.16, "r²SCAN+rVV10": -3.64, "optB88-vdW": -2.96, "RPBE": -1.12}, {"member": "Mo(321)", "rev-vdW-DF2": -3.92, "r²SCAN+rVV10": -4.44, "optB88-vdW": -3.63, "RPBE": -1.91}, {"member": "Ru(0001)", "rev-vdW-DF2": -3.76, "r²SCAN+rVV10": -4.32, "optB88-vdW": -3.39, "RPBE": -1.31}, {"member": "Ru(10-11)", "rev-vdW-DF2": -4.04, "r²SCAN+rVV10": -4.58, "optB88-vdW": -3.76, "RPBE": -1.72}, {"member": "Ru(10-15)", "rev-vdW-DF2": -3.92, "r²SCAN+rVV10": -4.42, "optB88-vdW": -3.67, "RPBE": -1.86}], "agreement": {"margin": 0.05, "all methods but RPBE": {"on_each_member's_sign": {"agree": 6, "disagree": 0}, "on_each_pair's_order": {"agree": 12, "disagree": 0, "too_close_to_tell": 3}}, "all methods": {"on_each_member's_sign": {"agree": 6, "disagree": 0}, "on_each_pair's_order": {"agree": 9, "disagree": 3, "too_close_to_tell": 3}}, "r²SCAN+rVV10 against rev-vdW-DF2": {"on_each_member's_sign": {"agree": 6, "disagree": 0}, "on_each_pair's_order": {"agree": 12, "disagree": 0, "too_close_to_tell": 3}, "mean_difference": -0.507, "mean_absolute_difference_as_percent_of_the_mean_size": 13.3, "mean_absolute_difference_in_changes_between_members_as_percent_of_their_mean_size": 15.3}, "optB88-vdW against rev-vdW-DF2": {"on_each_member's_sign": {"agree": 6, "disagree": 0}, "on_each_pair's_order": {"agree": 13, "disagree": 0, "too_close_to_tell": 2}, "mean_difference": 0.282, "mean_absolute_difference_as_percent_of_the_mean_size": 7.4, "mean_absolute_difference_in_changes_between_members_as_percent_of_their_mean_size": 19.3}, "RPBE against rev-vdW-DF2": {"on_each_member's_sign": {"agree": 6, "disagree": 0}, "on_each_pair's_order": {"agree": 9, "disagree": 2, "too_close_to_tell": 4}, "mean_difference": 2.17, "mean_absolute_difference_as_percent_of_the_mean_size": 57.1, "mean_absolute_difference_in_changes_between_members_as_percent_of_their_mean_size": 59.9}}}]}